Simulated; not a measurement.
{"formula": "Zn2Ge2As3P", "space_group": "C2", "property": "point defect", "of": {"defect": "V on Zn's site"}, "method": {"name": "HSE06 supercell at one k-point, with the atoms held where r²SCAN left them after a search in PBEsol, and corrected for its size", "program": "VASP 6.6.1, with our DFT code for the band gap and the permittivities, and pydefect 0.10.1 for the correction", "known_error": "Twelve levels of V to Ni in five semiconductors, none an oxide or halide, lay 0.2 eV too near the valence band on average and up to 0.75."}, "notes": ["Charges from +3 to −3 were calculated, in a supercell of 48 atoms whose images lie 10.5 Å apart. There, at one mean-value k-point, away from Γ, VASP relaxed 34 defect structures with PBEsol, and then, with r²SCAN, the best at each charge that the defect held. A relaxation stops, often at its first step in the second functional, once it is predicted to gain under 4 meV more in the first or 8 meV in the second, and that gain is counted. One that runs out of steps may have up to 50 meV left. The size correction (after Kumagai and Oba) uses a static permittivity of 14.0 to 14.5 by axis.", "Where V has a partly filled d or f shell, its levels are less sure, since its structures and spins are r²SCAN's, and a hybrid too can misplace such a shell.", "Only the nearest neighbours are listed, so longer bonds may be left out."], "structure": {"cell": {"a": 12.393, "b": 5.625, "c": 5.605, "beta": 116.63}, "sites": [["Zn", "4c", 0.1208, 0, 0.8612], ["Ge", "4c", 0.1236, 0.4862, 0.3786], ["As", "2a", 0, 0.7392, 0], ["As", "4c", 0.2499, 0.2404, 0.2488], ["P", "2b", 0, 0.2484, 0.5]], "relaxed_in": "r²SCAN", "starting_structure": "a calculated one from the Open Quantum Materials Database"}, "values": {"host_band_gap_eV": 1.35, "stable_charges": [1, 0], "transition_levels": [{"charges": "+1/0", "above_valence_band_eV": 0.62, "below_conduction_band_eV": 0.73}]}, "ground_state": {"method": "r²SCAN", "program": "our DFT code", "energy_above_hull_meV_per_atom": 3, "magnetic_order": "none"}, "notes_on_the_results": {"notes": ["VASP then ran HSE06 on four of the defect's structures and on the perfect cell, with the atoms held. Those are the states that were stable in r²SCAN or might become so, and the hybrid hasn't tested any other charge. The valence-band top is the perfect cell's highest level, moved by r²SCAN's step from its k-point to the true top, and the gap of 1.4 eV is HSE06's by our DFT code.", "As the Fermi level rises through the gap, the defect's charge goes from +1 to 0. (+1/0) lies 0.62 eV above the valence-band top and 0.73 eV below the conduction-band bottom. No negative state was found to be stable in the gap (though the crossing (0/−1) lies only 0.22 eV inside the conduction band).", "Counting from the valence-band top, the study from r²SCAN's energies, in the same gap, has (+1/0) at 0.74 eV.", "At a charge of +1, with two unpaired electrons and 87% of the atoms' spin on one V, it has 1 P at 2.38 Å and 3 As at 2.46 Å, where Zn had 1 P at 2.36 Å and 3 As at 2.45 Å. At a charge of 0, with three unpaired electrons and 89% of the atoms' spin on one V, it has 1 P at 2.38 Å and 3 As at 2.48 Å, where Zn had 1 P at 2.36 Å and 3 As at 2.45 Å.", "The remaining notes are on the crystal's structure and ground state.", "At its size, the gap in r²SCAN is typically 20 to 40% too narrow, by our tests, and can be under half the real one."]}, "run_times": {"this_property": ["Our DFT code, r²SCAN single point (8 atoms, 48 k-points): 7 s on 4 vCPUs (AMD EPYC).", "Our DFT code, HSE06 single point with band energies (8 atoms, 5×5×5 k-mesh, bands at 3 k-points): 2.2 min on 16 vCPUs (AMD EPYC).", "Our DFT code, r²SCAN single point with band energies (8 atoms, 5×5×5 k-mesh, bands at 4 k-points): 10 s on 4 vCPUs (AMD EPYC).", "Our DFT code, r²SCAN DFPT Γ-point phonons, permittivity and Born charges with their ground state (8 atoms, 128 k-points, 432-point k-mesh for the density and further k-points of its own for the field's response): 2.5 min on 16 vCPUs (AMD EPYC).", "pydefect, finite-size charge corrections, 44 runs: 2 to 3 s each on 4 vCPUs, summing to 94 s.", "Its runs, timed or not, include those on the perfect crystal, and the semilocal search for the defect's structures."]}}